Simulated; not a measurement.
{"formula": "FePd2Pt9", "space_group": "P4/mmm", "property": "electric field gradients and quadrupole couplings", "method": {"name": "r²SCAN", "program": "dft", "known_error": "In our tests on 74 crystals, none a known magnet or with a U, 83 quadrupole couplings lay typically 10% from the measured ones, but small ones can be far off, and in four salts with nearly degenerate d orbitals Fe's Mössbauer splittings were mostly 1.6 to 3 times too large."}, "notes": ["Spin–orbit coupling is left out, which can move the gradients at and beside Pt. In our tests it moved some heavy elements' by next to nothing, and Bi's in Bi₂Se₃ by over half.", "The gradients are those of the magnetic state, whose order, uneven filling of the orbitals or slight distortion can give a site a gradient or an asymmetry that the structure's symmetry forbids.", "The remaining notes are on the crystal's structure and ground state.", "r²SCAN puts the magnetic metals Cr, Fe and Co too low in energy beside many of their compounds, so one that has been made can seem unstable, most of all where that element is among its competing phases.", "r²SCAN can give a metal moments that are too large, or that the real one lacks, and can choose the wrong order."], "caution": "Some of these results are doubtful; see the notes after them.", "structure": {"cell": {"a": 3.911, "c": 11.77}, "sites": [["Fe", "1a", 0, 0, 0], ["Pd", "2g", 0, 0, 0.3318], ["Pt", "1c", 0.5, 0.5, 0], ["Pt", "2e", 0, 0.5, 0.5], ["Pt", "2h", 0.5, 0.5, 0.3298], ["Pt", "4i", 0, 0.5, 0.1604]], "relaxed_in": "r²SCAN", "starting_structure": "a calculated one from the Alexandria database"}, "values": {"sites": null}, "ground_state": {"method": "r²SCAN", "program": "dft", "energy_above_hull_meV_per_atom": 1, "magnetic_order": "antiferromagnetic"}, "notes_on_the_results": {"notes": ["The gradients are for atoms at rest. Vzz is the tensor's principal value of largest size, in 10²¹ V/m², and η its asymmetry. A site's number counts its element's sites in the structure's order. None is given as a value, since a gradient at Pt didn't settle.", "At Pt1, Vzz = −6.48 along c and η = 0.", "At Pt2, Vzz = +3.83 at right angles to c and η = 0.09.", "The gradient at Pt3 didn't settle, since its Vzz of about +0.76 changes by 0.47 on a coarser mesh of k-points.", "At Pt4, Vzz = −2.76 at right angles to c and η = 0.50.", "By Löwdin's projections, Pt1's d orbitals hold 8.96 electrons, and dxy + dx²−y² − (dxz + dyz)/2 − dz² is +0.08, with z along the axis of Vzz; Pt2's d orbitals hold 8.97 electrons, and dxy + dx²−y² − (dxz + dyz)/2 − dz² is +0.08, with z along the axis of Vzz; Pt4's d orbitals hold 8.97 electrons, and dxy + dx²−y² − (dxz + dyz)/2 − dz² is +0.08, with z along the axis of Vzz. These counts move charge from anions to cations, so they compare only between sites with like neighbours, and to about 0.03 electron. A positive imbalance makes Vzz more positive, but uneven p orbitals, which aren't counted, often outweigh it.", "Vzz at other sites: Fe −0.86, Pd −1.81.", "At another element's site that isn't called unsure, a coarser mesh of k-points may change the gradient by up to a quarter, or by 0.04 × 10²¹ V/m² where it is small."]}, "run_times": {"this_property": ["r²SCAN single point with electric field gradients, 2 runs (24 atoms, spin-polarised, 800 eV cutoff): 3.3 min (324 k-points) and 7.6 min (512 k-points) on 16 vCPUs (AMD EPYC).", "r²SCAN single point (24 atoms, 324 k-points, spin-polarised): 83 s on 16 vCPUs (AMD EPYC).", "Together these used 3.3 vCPU-hours."]}}